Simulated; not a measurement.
{"series": "Wet etching by peracetic acid, as an oxidant, with 3 further water molecules: Si–H, with H or GeH₃ on the centre", "what_changes": "the number of GeH₃ groups on the centre", "about": "These values are gathered from the members' own records, and the series may have further members that aren't given here. A pair of members is compared in the methods that have both. The methods disagree on it if two put it in opposite orders, each by more than any stated margin, and it's otherwise too close to tell if one is within that margin. Signs are counted likewise. A percentage is null where the mean size is within the margin. Agreement between methods doesn't show that they're right.", "quantities": [{"quantity": "the free-energy barrier at 25 °C, in kJ/mol, as the largest rise from the separate reactants, their complex or an intermediate", "methods_and_checks": ["Each cluster is a free molecule, whose name gives the bond that breaks after a dash, or as atoms 1 and 2 of its SMILES, and one step's rate isn't a film's etch rate. The functionals' values are def2-TZVPD single points by PySCF 2.15.1, in SMD water unless another continuum is named, on B3LYP-D4's structures, which a learned potential proposed, and with B3LYP-D4's vibrations. Any CCSD(T) is Psi4 1.11's DLPNO, with MP2's correction to the basis limit and ωB97M-V's solvation. The separate reactants are the cluster alone, and the etchant with its waters, each at 1 mol/L but for water, which is pure. Every method's barrier is along the path whose top is the lowest found by ωB97M-V, though it may start from a minimum beside that path, and every method's highest free energy is on that same path, which needn't be the lowest by the other methods. These calculations missed their check against measurements. ωB97M-V's barriers are 13 kJ/mol (17%) off on average for molecules in water, and order 49 of 53 clearly different pairs rightly, but its differences are about as far off as the measured ones are large. Against films' etch rates it's 27 kJ/mol (30%) off for Si, Ge and their compounds, and 44 (54%) too low for metals' oxides. It orders only 24 of 35 clear pairs of films rightly, and wrongly makes nitride faster than silica in dilute HF, and Ge slower than Si in H₂O₂.", "In our oxidations by peroxides, ωB97M-V is on average 14 kJ/mol (about 12% of the barrier) above CCSD(T) at 100 highest saddles whose O–O is over 1.7 Å, by up to 49, but on average level with it at 292 shorter ones. So a barrier with a long O–O is probably too high, and its choice between two mechanisms with unlike O–O lengths is unreliable.", "The products' complex is the lowest oxidised form that was found, which may lie further steps beyond the last saddle."], "members": [{"member": "SiH₃–H", "note": "Oxidation in one step.", "ωB97M-V": 136.9, "PBE0-D3(BJ)": 118.4, "r²SCAN-D4": 91.4, "LC-ωPBE-D3(BJ)": 151.7, "CCSD(T)": 135.6, "ωB97M-V in C-PCM": 146.5}, {"member": "SiH₂(GeH₃)–H", "note": "Oxidation in several steps.", "ωB97M-V": 137.8, "PBE0-D3(BJ)": 115.8, "r²SCAN-D4": 85.2, "LC-ωPBE-D3(BJ)": 157.0, "ωB97M-V in C-PCM": 145.8}, {"member": "SiH(GeH₃)₂–H", "note": "Oxidation in one step. Its record lists a doubt.", "ωB97M-V": 143.0, "PBE0-D3(BJ)": 121.1, "LC-ωPBE-D3(BJ)": 163.6, "ωB97M-V in C-PCM": 152.7}, {"member": "Si(GeH₃)₃–H", "note": "Oxidation in one step. Its record lists a doubt.", "ωB97M-V": 141.2, "PBE0-D3(BJ)": 107.7, "r²SCAN-D4": 74.6, "LC-ωPBE-D3(BJ)": 160.1, "ωB97M-V in C-PCM": 157.2}]}, {"quantity": "the path's highest free energy above the separate reactants at 25 °C, in kJ/mol", "methods_and_checks": ["Each cluster is a free molecule, whose name gives the bond that breaks after a dash, or as atoms 1 and 2 of its SMILES, and one step's rate isn't a film's etch rate. The functionals' values are def2-TZVPD single points by PySCF 2.15.1, in SMD water unless another continuum is named, on B3LYP-D4's structures, which a learned potential proposed, and with B3LYP-D4's vibrations. Any CCSD(T) is Psi4 1.11's DLPNO, with MP2's correction to the basis limit and ωB97M-V's solvation. The separate reactants are the cluster alone, and the etchant with its waters, each at 1 mol/L but for water, which is pure. Every method's barrier is along the path whose top is the lowest found by ωB97M-V, though it may start from a minimum beside that path, and every method's highest free energy is on that same path, which needn't be the lowest by the other methods. These calculations missed their check against measurements. ωB97M-V's barriers are 13 kJ/mol (17%) off on average for molecules in water, and order 49 of 53 clearly different pairs rightly, but its differences are about as far off as the measured ones are large. Against films' etch rates it's 27 kJ/mol (30%) off for Si, Ge and their compounds, and 44 (54%) too low for metals' oxides. It orders only 24 of 35 clear pairs of films rightly, and wrongly makes nitride faster than silica in dilute HF, and Ge slower than Si in H₂O₂.", "In our oxidations by peroxides, ωB97M-V is on average 14 kJ/mol (about 12% of the barrier) above CCSD(T) at 100 highest saddles whose O–O is over 1.7 Å, by up to 49, but on average level with it at 292 shorter ones. So a barrier with a long O–O is probably too high, and its choice between two mechanisms with unlike O–O lengths is unreliable.", "The products' complex is the lowest oxidised form that was found, which may lie further steps beyond the last saddle."], "members": [{"member": "SiH₃–H", "ωB97M-V": 136.9, "PBE0-D3(BJ)": 118.4, "r²SCAN-D4": 91.4, "LC-ωPBE-D3(BJ)": 151.7, "CCSD(T)": 135.6, "ωB97M-V in C-PCM": 146.5}, {"member": "SiH₂(GeH₃)–H", "ωB97M-V": 137.8, "PBE0-D3(BJ)": 115.8, "r²SCAN-D4": 85.2, "LC-ωPBE-D3(BJ)": 157.0, "ωB97M-V in C-PCM": 145.8}, {"member": "SiH(GeH₃)₂–H", "ωB97M-V": 143.0, "PBE0-D3(BJ)": 121.1, "LC-ωPBE-D3(BJ)": 163.6, "ωB97M-V in C-PCM": 152.7}, {"member": "Si(GeH₃)₃–H", "ωB97M-V": 141.2, "PBE0-D3(BJ)": 107.7, "r²SCAN-D4": 74.6, "LC-ωPBE-D3(BJ)": 160.1, "ωB97M-V in C-PCM": 157.2}]}, {"quantity": "the free energy of the whole reaction with the neutral reagent, between separate molecules with no explicit water at 25 °C, in kJ/mol", "methods_and_checks": ["Each cluster is a free molecule, whose name gives the bond that breaks after a dash, or as atoms 1 and 2 of its SMILES, and one step's rate isn't a film's etch rate. The functionals' values are def2-TZVPD single points by PySCF 2.15.1, in SMD water unless another continuum is named, on B3LYP-D4's structures, which a learned potential proposed, and with B3LYP-D4's vibrations. Any CCSD(T) is Psi4 1.11's DLPNO, with MP2's correction to the basis limit and ωB97M-V's solvation. The separate reactants are the cluster alone, and the etchant with its waters, each at 1 mol/L but for water, which is pure.", "Against eight measured equilibria, ωB97M-V's net reactions are 28 kJ/mol (109%) too favourable for the four in which HF replaces a borate's OH, and 6 (47%) off on average for the rest."], "members": [{"member": "SiH₃–H", "ωB97M-V": -416.0, "PBE0-D3(BJ)": -407.2, "r²SCAN-D4": -402.0, "LC-ωPBE-D3(BJ)": -417.4, "CCSD(T)": -425.6, "ωB97M-V in C-PCM": -411.5}, {"member": "SiH₂(GeH₃)–H", "ωB97M-V": -410.6, "PBE0-D3(BJ)": -401.9, "r²SCAN-D4": -397.0, "LC-ωPBE-D3(BJ)": -412.1, "CCSD(T)": -419.7, "ωB97M-V in C-PCM": -406.1}, {"member": "SiH(GeH₃)₂–H", "ωB97M-V": -405.0, "PBE0-D3(BJ)": -396.4, "r²SCAN-D4": -392.0, "LC-ωPBE-D3(BJ)": -406.4, "CCSD(T)": -413.6, "ωB97M-V in C-PCM": -400.6}, {"member": "Si(GeH₃)₃–H", "ωB97M-V": -400.2, "PBE0-D3(BJ)": -391.2, "r²SCAN-D4": -386.9, "LC-ωPBE-D3(BJ)": -401.4, "CCSD(T)": -408.5, "ωB97M-V in C-PCM": -395.9}], "agreement": {"margin": 4.0, "all methods": {"on_each_member's_sign": {"agree": 4, "disagree": 0}, "on_each_pair's_order": {"agree": 6, "disagree": 0}}, "PBE0-D3(BJ) against ωB97M-V": {"on_each_member's_sign": {"agree": 4, "disagree": 0}, "on_each_pair's_order": {"agree": 6, "disagree": 0}, "mean_difference": 8.78, "mean_absolute_difference_as_percent_of_the_mean_size": 2.2, "mean_absolute_difference_in_changes_between_members_as_percent_of_their_mean_size": 2.5}, "r²SCAN-D4 against ωB97M-V": {"on_each_member's_sign": {"agree": 4, "disagree": 0}, "on_each_pair's_order": {"agree": 6, "disagree": 0}, "mean_difference": 13.5, "mean_absolute_difference_as_percent_of_the_mean_size": 3.3, "mean_absolute_difference_in_changes_between_members_as_percent_of_their_mean_size": 6.2}, "LC-ωPBE-D3(BJ) against ωB97M-V": {"on_each_member's_sign": {"agree": 4, "disagree": 0}, "on_each_pair's_order": {"agree": 6, "disagree": 0}, "mean_difference": -1.37, "mean_absolute_difference_as_percent_of_the_mean_size": 0.3, "mean_absolute_difference_in_changes_between_members_as_percent_of_their_mean_size": 1.7}, "CCSD(T) against ωB97M-V": {"on_each_member's_sign": {"agree": 4, "disagree": 0}, "on_each_pair's_order": {"agree": 6, "disagree": 0}, "mean_difference": -8.9, "mean_absolute_difference_as_percent_of_the_mean_size": 2.2, "mean_absolute_difference_in_changes_between_members_as_percent_of_their_mean_size": 8.3}, "ωB97M-V in C-PCM against ωB97M-V": {"on_each_member's_sign": {"agree": 4, "disagree": 0}, "on_each_pair's_order": {"agree": 6, "disagree": 0}, "mean_difference": 4.42, "mean_absolute_difference_as_percent_of_the_mean_size": 1.1, "mean_absolute_difference_in_changes_between_members_as_percent_of_their_mean_size": 1.3}}}]}